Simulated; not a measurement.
{"formula": "W6Mo5Mn", "space_group": "P-1", "property": "plasma frequency and Fermi velocity", "method": {"name": "r²SCAN", "program": "The DFT code and BoltzTraP2 26.3.1", "known_error": "In our tests on 28 metals, its plasma frequencies missed the measured ones by 13% in the median and were mostly too high, most of all in the magnets Fe and FeSn, at 1.7 and 2.6 times the measured."}, "notes": ["BoltzTraP2 interpolated the bands from 6562 irreducible k-points. The sums over the Fermi surface are at 300 K, without spin–orbit coupling. The plasma frequency is Drude's, unscreened. All electrons are taken to have one mean free path λ, which isn't calculated. Correlations that make electrons heavier are left out.", "These are the figures of the magnetic order that is given, and can change much with that order.", "The remaining notes are on the crystal's structure and ground state.", "r²SCAN can give a metal moments that are too large, or that the real one lacks, and can choose the wrong order."], "structure": {"cell": {"a": 5.224, "b": 5.452, "c": 6.859, "alpha": 82.49, "beta": 78.03, "gamma": 79.94}, "sites": [["W", "2i", 0.1637, 0.0872, 0.3302], ["W", "2i", 0.1667, 0.5834, 0.334], ["W", "2i", 0.4947, 0.7481, 0.9998], ["Mo", "1a", 0, 0, 0], ["Mo", "2i", 0.3305, 0.1693, 0.6694], ["Mo", "2i", 0.3344, 0.6683, 0.6653], ["Mn", "1c", 0, 0.5, 0]], "relaxed_in": "r²SCAN", "starting_structure": "a calculated one from the Alexandria database"}, "values": {"plasma_frequency_eV": 3.99, "rms_fermi_velocity_1e5_m_per_s": 4.28, "resistivity_times_mean_free_path_1e-16_ohm_m2": 14.5, "lowest_plasma_frequency_eV": 3.56, "highest_plasma_frequency_eV": 4.34, "resistivity_times_mean_free_path_along_best_axis_1e-16_ohm_m2": 12.7, "resistivity_times_mean_free_path_along_worst_axis_1e-16_ohm_m2": 18.4}, "ground_state": {"method": "r²SCAN", "program": "dft", "energy_above_hull_meV_per_atom": 48, "magnetic_order": "antiferromagnetic"}, "notes_on_the_results": {"notes": ["The plasma frequency is 4.34 eV at 3° from b, 4.03 at 8° from the normal to the bc plane and 3.56 at 4° from the normal to the ab plane, with a root mean square of 3.99. On their own k-mesh, these sums have 0.52 states per eV and atom at the Fermi level.", "The resistivity times λ is 12.7 × 10⁻¹⁶ Ω m² at 6° from b, 13.5 at 11° from the normal to the bc plane and 18.4 at 2° from the normal to the ab plane, with a harmonic mean of 14.5."]}, "run_times": {"this_property": ["r²SCAN single point with band energies, 44 runs (24 atoms, 270 k-points, spin-polarised): from 1.9 min (bands at 160 k-points) to 3.7 min (bands at 267 k-points) on 16 vCPUs, summing to 2.1 h.", "BoltzTraP2, band interpolation and Boltzmann transport, 4 runs (24 atoms, 28 bands): from 5 s (121 irreducible k-points) to 31 s (2,308 irreducible k-points) on 4 vCPUs (AMD EPYC), summing to 50 s.", "BoltzTraP2, band interpolation and Boltzmann transport (24 atoms, 28 bands, 6,562 irreducible k-points): 2.0 min on 32 vCPUs (Intel Xeon).", "Together these used 34 vCPU-hours."]}}